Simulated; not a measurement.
{"series": "Ions by the loss of O from IrOBrₙ, in the gas", "what_changes": "the number of Br ligands, n", "about": "These values are gathered from the members' own records, and the series may have further members that aren't given here. A pair of members is compared in the methods that have both. The methods disagree on it if two put it in opposite orders, each by more than any stated margin, and it's otherwise too close to tell if one is within that margin. Signs are counted likewise. A percentage is null where the mean size is within the margin. Agreement between methods doesn't show that they're right.", "quantities": [{"quantity": "the threshold at 0 K of dissociative attachment, with the electron on what is lost, in eV", "methods_and_checks": ["A threshold is the least energy that an electron has to bring for the parts at rest, with no barrier or resonance calculated, and a negative one means that the step gives out energy. Single points in PySCF, in a triple-zeta basis with diffuse functions (quadruple zeta for CCSD(T)), on ωB97X-D3(BJ) structures, with a shared spin–orbit shift and, unless the value is vertical, zero-point energy. A member may never have been made. Each ion has the lowest form that any start reached. Other isomers weren't searched for, and may lie lower. Thresholds of attachment aren't checked against measurements."], "members": [{"member": "e⁻ + IrO → Ir + O⁻", "note": "The methods disagree on the spin of IrO: the doublet is lower in r²SCAN-D4, by up to 0.04 eV. The relaxed IrO is taken as the quartet in every method. The spin–orbit shift, which is only rough for a transition metal's ions, is 0.13 eV for this value.", "ωB97M-V": 3.07, "PBE0-D3(BJ)": 3.2, "r²SCAN-D4": 3.45, "B2GP-PLYP-D3(BJ)": 3.42, "CCSD(T)": 3.24}, {"member": "e⁻ + IrOBr → IrBr + O⁻", "note": "ωB97M-V is 0.61 eV from CCSD(T) for this value, so the main value is unsure. CCSD(T) is unsure, since its triples move it by 0.63 eV for this value. Its own record has more doubts.", "ωB97M-V": 3.34, "PBE0-D3(BJ)": 3.6, "r²SCAN-D4": 3.98, "B2GP-PLYP-D3(BJ)": 4.1, "CCSD(T)": 3.95}, {"member": "e⁻ + IrOBr2 → IrBr2 + O⁻", "note": "ωB97M-V is 0.39 eV from CCSD(T) for this value, so the main value is unsure.", "ωB97M-V": 2.57, "PBE0-D3(BJ)": 2.91, "r²SCAN-D4": 3.2, "B2GP-PLYP-D3(BJ)": 3.3, "CCSD(T)": 2.96}, {"member": "e⁻ + IrOBr3 → IrBr3 + O⁻", "note": "ωB97M-V is 0.39 eV from CCSD(T) for this value, so the main value is unsure.", "ωB97M-V": 2.33, "PBE0-D3(BJ)": 2.54, "r²SCAN-D4": 2.83, "B2GP-PLYP-D3(BJ)": 3.06, "CCSD(T)": 2.72}, {"member": "e⁻ + IrOBr4 → IrBr4 + O⁻", "note": "The methods disagree on the spin of IrBr4: the quartet is lower in r²SCAN-D4, by up to 0.08 eV. The relaxed IrBr4 is taken as the doublet in every method. ωB97M-V is 0.37 eV from CCSD(T) for this value, so the main value is unsure.", "ωB97M-V": 1.41, "PBE0-D3(BJ)": 1.65, "r²SCAN-D4": 2.0, "B2GP-PLYP-D3(BJ)": 1.88, "CCSD(T)": 1.78}], "agreement": {"margin": 0.05, "all methods": {"on_each_member's_sign": {"agree": 5, "disagree": 0}, "on_each_pair's_order": {"agree": 10, "disagree": 0}}, "PBE0-D3(BJ) against ωB97M-V": {"on_each_member's_sign": {"agree": 5, "disagree": 0}, "on_each_pair's_order": {"agree": 10, "disagree": 0}, "mean_difference": 0.236, "mean_absolute_difference_as_percent_of_the_mean_size": 9.3, "mean_absolute_difference_in_changes_between_members_as_percent_of_their_mean_size": 10.2}, "r²SCAN-D4 against ωB97M-V": {"on_each_member's_sign": {"agree": 5, "disagree": 0}, "on_each_pair's_order": {"agree": 10, "disagree": 0}, "mean_difference": 0.548, "mean_absolute_difference_as_percent_of_the_mean_size": 21.5, "mean_absolute_difference_in_changes_between_members_as_percent_of_their_mean_size": 14.1}, "B2GP-PLYP-D3(BJ) against ωB97M-V": {"on_each_member's_sign": {"agree": 5, "disagree": 0}, "on_each_pair's_order": {"agree": 10, "disagree": 0}, "mean_difference": 0.608, "mean_absolute_difference_as_percent_of_the_mean_size": 23.9, "mean_absolute_difference_in_changes_between_members_as_percent_of_their_mean_size": 23.5}, "CCSD(T) against ωB97M-V": {"on_each_member's_sign": {"agree": 5, "disagree": 0}, "on_each_pair's_order": {"agree": 10, "disagree": 0}, "mean_difference": 0.386, "mean_absolute_difference_as_percent_of_the_mean_size": 15.2, "mean_absolute_difference_in_changes_between_members_as_percent_of_their_mean_size": 19.6}}}, {"quantity": "the threshold at 0 K of dissociative ionisation, in eV", "methods_and_checks": ["A threshold is the least energy that an electron has to bring for the parts at rest, with no barrier or resonance calculated, and a negative one means that the step gives out energy. Single points in PySCF, in a triple-zeta basis with diffuse functions (quadruple zeta for CCSD(T)), on ωB97X-D3(BJ) structures, with a shared spin–orbit shift and, unless the value is vertical, zero-point energy. A member may never have been made. Each ion has the lowest form that any start reached. Other isomers weren't searched for, and may lie lower. The check that follows covers only the members that are marked as within it. On 16 measured thresholds of dissociative ionisation (of halomethanes, three hydrides and three carbonyls), ωB97M-V is off by a mean of 0.25 eV (2.1%), which passes the limit of 3% that was set beforehand, as do its trends."], "members": [{"member": "e⁻ + IrO → Ir⁺ + O + 2 e⁻", "note": "The methods disagree on the spin of IrO: the doublet is lower in r²SCAN-D4, by up to 0.04 eV. The relaxed IrO is taken as the quartet in every method. The methods disagree on the spin of Ir⁺: the triplet is lower in ωB97M-V, by up to 0.13 eV. The relaxed Ir⁺ is taken as the quintet in every method. Its own record has more doubts.", "ωB97M-V": 13.4, "PBE0-D3(BJ)": 13.43, "r²SCAN-D4": 13.78, "B2GP-PLYP-D3(BJ)": 13.61, "CCSD(T)": 13.3}, {"member": "e⁻ + IrOBr → IrBr⁺ + O + 2 e⁻", "note": "ωB97M-V is 0.45 eV from CCSD(T) for this value, so the main value is unsure. CCSD(T) is unsure, since its triples move it by 0.80 eV for this value. Its own record has more doubts.", "ωB97M-V": 13.71, "PBE0-D3(BJ)": 13.77, "r²SCAN-D4": 14.25, "B2GP-PLYP-D3(BJ)": 14.32, "CCSD(T)": 14.15}, {"member": "e⁻ + IrOBr2 → IrBr2⁺ + O + 2 e⁻", "note": "CCSD(T) is unsure, since its triples move it by 0.67 eV for this value. The triplet of IrBr2⁺ lies too close to its quintet to be sure of its spin.", "ωB97M-V": 13.8, "PBE0-D3(BJ)": 13.71, "r²SCAN-D4": 14.07, "B2GP-PLYP-D3(BJ)": 14.18, "CCSD(T)": 14.02}, {"member": "e⁻ + IrOBr3 → IrBr3⁺ + O + 2 e⁻", "note": "The methods disagree on the spin of IrBr3⁺: the doublet is lower in B2GP-PLYP-D3(BJ), by up to 0.03 eV. The relaxed IrBr3⁺ is taken as the quartet in every method.", "ωB97M-V": 13.08, "PBE0-D3(BJ)": 12.91, "r²SCAN-D4": 13.12, "B2GP-PLYP-D3(BJ)": 13.34, "CCSD(T)": 13.25}, {"member": "e⁻ + IrOBr4 → IrBr4⁺ + O + 2 e⁻", "ωB97M-V": 11.78, "PBE0-D3(BJ)": 11.67, "r²SCAN-D4": 11.94, "B2GP-PLYP-D3(BJ)": 11.73, "CCSD(T)": 11.87}], "agreement": {"margin": 0.05, "all methods": {"on_each_member's_sign": {"agree": 5, "disagree": 0}, "on_each_pair's_order": {"agree": 8, "disagree": 1, "too_close_to_tell": 1}}, "PBE0-D3(BJ) against ωB97M-V": {"on_each_member's_sign": {"agree": 5, "disagree": 0}, "on_each_pair's_order": {"agree": 9, "disagree": 1}, "mean_difference": -0.056, "mean_absolute_difference_as_percent_of_the_mean_size": 0.7, "mean_absolute_difference_in_changes_between_members_as_percent_of_their_mean_size": 12.8}, "r²SCAN-D4 against ωB97M-V": {"on_each_member's_sign": {"agree": 5, "disagree": 0}, "on_each_pair's_order": {"agree": 9, "disagree": 1}, "mean_difference": 0.278, "mean_absolute_difference_as_percent_of_the_mean_size": 2.1, "mean_absolute_difference_in_changes_between_members_as_percent_of_their_mean_size": 26.1}, "B2GP-PLYP-D3(BJ) against ωB97M-V": {"on_each_member's_sign": {"agree": 5, "disagree": 0}, "on_each_pair's_order": {"agree": 9, "disagree": 1}, "mean_difference": 0.282, "mean_absolute_difference_as_percent_of_the_mean_size": 2.3, "mean_absolute_difference_in_changes_between_members_as_percent_of_their_mean_size": 31.9}, "CCSD(T) against ωB97M-V": {"on_each_member's_sign": {"agree": 5, "disagree": 0}, "on_each_pair's_order": {"agree": 8, "disagree": 1, "too_close_to_tell": 1}, "mean_difference": 0.164, "mean_absolute_difference_as_percent_of_the_mean_size": 1.6, "mean_absolute_difference_in_changes_between_members_as_percent_of_their_mean_size": 25.9}}}, {"quantity": "the threshold at 0 K of dissociative attachment, with the electron on what remains, in eV", "methods_and_checks": ["A threshold is the least energy that an electron has to bring for the parts at rest, with no barrier or resonance calculated, and a negative one means that the step gives out energy. Single points in PySCF, in a triple-zeta basis with diffuse functions (quadruple zeta for CCSD(T)), on ωB97X-D3(BJ) structures, with a shared spin–orbit shift and, unless the value is vertical, zero-point energy. A member may never have been made. Each ion has the lowest form that any start reached. Other isomers weren't searched for, and may lie lower. Thresholds of attachment aren't checked against measurements."], "members": [{"member": "e⁻ + IrO → Ir⁻ + O", "note": "The methods disagree on the spin of IrO: the doublet is lower in r²SCAN-D4, by up to 0.04 eV. The relaxed IrO is taken as the quartet in every method.", "ωB97M-V": 3.15, "PBE0-D3(BJ)": 3.16, "r²SCAN-D4": 3.35, "B2GP-PLYP-D3(BJ)": 3.3, "CCSD(T)": 2.97}, {"member": "e⁻ + IrOBr → IrBr⁻ + O", "note": "CCSD(T) is unsure, since its triples move it by 0.79 eV for this value. In the reference determinant of CCSD(T), IrOBr is a mixture of spins (⟨S²⟩ is 0.41, against 0.00 for a pure singlet), which makes CCSD(T) less sure. Its own record has more doubts.", "ωB97M-V": 2.98, "PBE0-D3(BJ)": 3.05, "r²SCAN-D4": 3.44, "B2GP-PLYP-D3(BJ)": 3.54, "CCSD(T)": 3.29}, {"member": "e⁻ + IrOBr2 → IrBr2⁻ + O", "note": "CCSD(T) is unsure, since its triples move it by 0.75 eV for this value. The spin–orbit shift, which is only rough for a transition metal's ions, is 0.34 eV for this value.", "ωB97M-V": 0.86, "PBE0-D3(BJ)": 1.24, "r²SCAN-D4": 1.73, "B2GP-PLYP-D3(BJ)": 1.52, "CCSD(T)": 1.19}, {"member": "e⁻ + IrOBr3 → IrBr3⁻ + O", "note": "ωB97M-V is 0.44 eV from CCSD(T) for this value, so the main value is unsure. CCSD(T) is unsure, since its triples move it by 0.89 eV for this value. Its own record has more doubts.", "ωB97M-V": 0.24, "PBE0-D3(BJ)": 0.65, "r²SCAN-D4": 1.24, "B2GP-PLYP-D3(BJ)": 1.13, "CCSD(T)": 0.67}, {"member": "e⁻ + IrOBr4 → IrBr4⁻ + O", "note": "ωB97M-V is 0.43 eV from CCSD(T) for this value, so the main value is unsure. CCSD(T) is unsure, since its triples move it by 0.85 eV for this value.", "ωB97M-V": -1.7, "PBE0-D3(BJ)": -1.23, "r²SCAN-D4": -0.6, "B2GP-PLYP-D3(BJ)": -0.86, "CCSD(T)": -1.27}], "agreement": {"margin": 0.05, "all methods": {"on_each_member's_sign": {"agree": 5, "disagree": 0}, "on_each_pair's_order": {"agree": 9, "disagree": 1}}, "PBE0-D3(BJ) against ωB97M-V": {"on_each_member's_sign": {"agree": 5, "disagree": 0}, "on_each_pair's_order": {"agree": 10, "disagree": 0}, "mean_difference": 0.268, "mean_absolute_difference_as_percent_of_the_mean_size": 15.0, "mean_absolute_difference_in_changes_between_members_as_percent_of_their_mean_size": 10.1}, "r²SCAN-D4 against ωB97M-V": {"on_each_member's_sign": {"agree": 5, "disagree": 0}, "on_each_pair's_order": {"agree": 9, "disagree": 1}, "mean_difference": 0.726, "mean_absolute_difference_as_percent_of_the_mean_size": 40.6, "mean_absolute_difference_in_changes_between_members_as_percent_of_their_mean_size": 18.8}, "B2GP-PLYP-D3(BJ) against ωB97M-V": {"on_each_member's_sign": {"agree": 5, "disagree": 0}, "on_each_pair's_order": {"agree": 9, "disagree": 1}, "mean_difference": 0.62, "mean_absolute_difference_as_percent_of_the_mean_size": 34.7, "mean_absolute_difference_in_changes_between_members_as_percent_of_their_mean_size": 14.1}, "CCSD(T) against ωB97M-V": {"on_each_member's_sign": {"agree": 5, "disagree": 0}, "on_each_pair's_order": {"agree": 9, "disagree": 1}, "mean_difference": 0.264, "mean_absolute_difference_as_percent_of_the_mean_size": 18.8, "mean_absolute_difference_in_changes_between_members_as_percent_of_their_mean_size": 10.8}}}]}